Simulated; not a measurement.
{"formula": "SeS2", "space_group": "P1", "property": "electronic permittivity and Born charges", "method": {"name": "HSE06 perturbation theory, with the ions held, on the structure from r²SCAN+rVV10", "program": "dft", "known_error": "In our tests of HSE06 on 19 crystals without moments, the electronic permittivity was typically 2% from the measured one, and at worst 35% too low."}, "notes": ["The indices and the reflectance, at normal incidence, hold well below the gap and above the vibrations, and the polarisability is by Clausius and Mossotti's relation. A single permittivity is a mean over directions, and the single index and the reflectance follow from the mean electronic permittivity. The principal indices are listed lowest first, and the birefringence is their spread.", "Tensors have x along a and y in the plane of a and b, and a Born tensor is that of the atom at its site's listed position, with a row for each direction of the field. An element's sites are numbered in the structure's order.", "The structure's stability wasn't tested in HSE06.", "The remaining notes are on the crystal's structure and ground state.", "The gap in r²SCAN+rVV10 is typically 20 to 30% too narrow, by our tests."], "values": {"electronic_permittivity": 4.77, "refractive_index": 2.18, "principal_refractive_indices": [1.97, 2.216, 2.348], "birefringence": 0.378, "reflectance_below_the_gap": 0.138, "electronic_polarisability_Å3_per_formula_unit": 10.9, "electronic_permittivity_tensor": [[3.89, 0.1, 0.06], [0.1, 4.9, 0.02], [0.06, 0.02, 5.51]], "born_charges_e": [{"site": "Se1", "mean": 0.01, "tensor": [[-0.07, -0.19, 0.08], [-0.05, -0.18, -0.11], [0.14, -0.06, 0.27]]}, {"site": "Se2", "mean": 0.19, "tensor": [[0.11, 0.51, -0.07], [0.68, 0.41, 0.18], [0.11, 0.21, 0.04]]}, {"site": "S1", "mean": -0.08, "tensor": [[-0.02, -0.01, -0.01], [-0.21, -0.02, 0.22], [-0.06, -0.51, -0.19]]}, {"site": "S2", "mean": 0.09, "tensor": [[0.17, -0.02, 0.01], [0.04, 0.32, -0.32], [-0.11, 0.16, -0.2]]}, {"site": "S3", "mean": -0.14, "tensor": [[-0.14, 0.25, -0.08], [0.08, -0.37, -0.07], [-0.03, 0.01, 0.09]]}, {"site": "S4", "mean": -0.07, "tensor": [[-0.05, -0.54, 0.07], [-0.54, -0.16, 0.1], [-0.04, 0.19, 0]]}]}, "structure": {"cell": {"a": 4.532, "b": 6.285, "c": 6.257, "alpha": 78.89, "beta": 88.56, "gamma": 69.65}, "sites": [["Se", "1a", 0, 0, 0], ["Se", "1a", 0.0176, 0.0066, 0.3744], ["S", "1a", 0.1636, 0.3077, 0.3815], ["S", "1a", 0.5703, 0.2996, 0.8747], ["S", "1a", 0.7155, 0.5695, 0.7451], ["S", "1a", 0.752, 0.5701, 0.4123]], "relaxed_in": "r²SCAN+rVV10", "starting_structure": "a calculated one from the Alexandria database"}, "ground_state": {"method": "r²SCAN+rVV10", "program": "dft", "energy_above_hull_meV_per_atom": 45, "magnetic_order": "none"}, "run_times": {"this_property": ["HSE06 single point (6 atoms, 36 k-points): 14 s on 16 vCPUs (AMD EPYC).", "HSE06 DFPT permittivity and Born charges with their ground state (6 atoms, 36 k-points, 4×4×4 k-mesh for the field's response in a reduced basis, 288-point k-mesh for the sum of the electric susceptibility, 12-point k-mesh for the exact exchange in that response): 19 min on 16 vCPUs (AMD EPYC).", "Together these used 5.2 vCPU-hours."]}}